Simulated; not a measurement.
{"formula": "BaMg2Bi2", "space_group": "P-3m1", "property": "point defect", "of": {"defect": "Bi vacancy"}, "method": {"name": "r²SCAN+rVV10 supercell at one k-point, searched from several starting structures in PBEsol, corrected for its size, and set against HSE06's band edges", "program": "VASP 6.6.1, with our DFT code for the band edges and the permittivity, and pydefect 0.10.1 for the correction", "known_error": "Seven anion vacancies' levels were 0.6 eV from measured ones on average; formation energies were 0.5 eV off for Schottky and Frenkel pairs, nearly all in halides, and a like calculation of neutral oxygen vacancies was 0.8 eV off."}, "notes": ["Charges from +3 to +1 were calculated, in a supercell of 50 atoms whose images lie 11.8 Å apart. There, at one mean-value k-point, away from Γ, VASP relaxed seven defect structures with PBEsol, and then, with r²SCAN+rVV10, the best at each charge that the defect held. A relaxation stops, often at its first step in the second functional, once it is predicted to gain under 4 meV more in the first or 8 meV in the second, and that gain is counted. One that runs out of steps may have up to 50 meV left. The size correction (after Kumagai and Oba) uses a static permittivity of 15.5 to 17.2 by axis.", "The remaining notes are on the crystal's structure and ground state.", "The ground state's two gaps alone don't show whether spin–orbit coupling has inverted the bands.", "Without spin–orbit coupling, the gap in r²SCAN+rVV10 of a compound of Pb, Bi or Po can be far wider than the real one, as it is in PbTe and Bi₂Te₃.", "With spin–orbit coupling a gap in r²SCAN+rVV10 is usually too narrow, unless the bands are inverted, so it needn't be nearer the real one than the gap without."], "caution": "Some of these results are doubtful; see the notes after them.", "structure": {"cell": {"a": 4.864, "c": 8.247}, "sites": [["Ba", "1a", 0, 0, 0], ["Mg", "2d", "1/3", "2/3", 0.3778], ["Bi", "2d", "1/3", "2/3", 0.7357]], "relaxed_in": "r²SCAN+rVV10", "starting_structure": "a measured one from the Crystallography Open Database"}, "values": {"host_band_gap_eV": 1.12, "stable_charges": [1, 0], "further_charges_may_be_stable": true, "transition_levels": [{"charges": "+1/0", "above_valence_band_eV": 1.12, "below_conduction_band_eV": 0.0, "kind": "shallow donor"}], "formation_energy_with_fermi_level_at_valence_band_top_eV": {"+2": 1.09, "+1": 1.07, "0": 2.19}, "formation_energy_with_fermi_level_in_mid_gap_eV": 1.64, "growth_for_these_energies": {"favours_the_defect": "most", "chemical_potentials_from_elements_at_0_K_eV": {"Bi": -1.4}, "in_equilibrium_with": ["elemental Mg", "solid Ba₂MgBi₂ (structure by analogy)"]}, "opposite_growth": {"chemical_potentials_from_elements_at_0_K_eV": {"Bi": 0.0}, "in_equilibrium_with": ["elemental Bi"], "adds_to_formation_energy_eV": 1.4}}, "ground_state": {"method": "r²SCAN+rVV10", "program": "our DFT code", "energy_above_hull_meV_per_atom": 0, "magnetic_order": "none"}, "notes_on_the_results": {"notes": ["Aligned by the mean electrostatic potential, HSE06's valence-band top lies 0.15 eV below r²SCAN+rVV10's, and its conduction-band bottom level with r²SCAN+rVV10's, whose gap is 0.97 eV with the supercell's settings. These values leave out spin–orbit coupling, which narrows the ground state's gap by 0.59 eV. Unless it is said below, a deep level stays put while those edges move, so its depth changes by that edge's shift.", "The level (+1/0) is shallow: no supercell had that charge, and a hydrogen-like model with a calculated band mass of 0.1 free-electron masses binds it by under 0.01 eV.", "At a charge of +1, its 4 nearest Mg (at first 2.96 Å away) move about 0.05 Å inwards, and its 3 nearest Ba (at first 3.56 Å away) move about 0.1 Å outwards.", "At a charge of +3 it or the atoms near it can rearrange, but the best such structure that was found seems to miss being stable by 0.64 eV (which isn't settled) where it comes nearest: its 4 nearest Mg (at first 2.96 Å away) move by 0.3 to 0.6 Å outwards, and its 3 nearest Ba (at first 3.56 Å away) move about 0.1 Å outwards.", "No run was made at a charge of 0, so a deeper state there isn't ruled out. No run was made at a negative charge, since the search stops where PBEsol shows no level of the defect's own for more electrons, so such a state isn't ruled out.", "This method gives each carrier all of its band edge's move from r²SCAN to HSE06, or none of it, though a carrier may really take a part. Carriers in a wide orbital are given all of it, which raises the calculated state by 0.3 eV at a charge of +3, and may be too much. So the energy at a charge of +3 turns on that, and isn't settled.", "These numbers aren't settled, and are only for information. With the Fermi level at the valence-band top, the formation energy came out at 1.71 eV at a charge of +3."]}, "run_times": {"this_property": ["Our DFT code, r²SCAN single point, 2 runs (5 atoms): 4 s (75 k-points) and 6 s (288 k-points) on 4 vCPUs (AMD EPYC).", "Our DFT code, r²SCAN single point with band energies, 4 runs (5 atoms): from 5 s (75 k-points, bands at 12 k-points) to 8 s (75 k-points, bands at 68 k-points) on 4 vCPUs (AMD EPYC), summing to 26 s.", "Our DFT code, HSE06 single point with band energies (5 atoms, 144 k-points, bands at 2 k-points): 38 s on 16 vCPUs (AMD EPYC).", "Our DFT code, r²SCAN DFPT Γ-point phonons, permittivity and Born charges with their ground state (5 atoms, 196 k-points, 847-point k-mesh for the density and further k-points of its own for the field's response): 57 s on 16 vCPUs (AMD EPYC).", "pydefect, finite-size charge corrections, 10 runs: 2 to 3 s each on 4 vCPUs, summing to 23 s.", "Its runs, timed or not, include those on the perfect crystal, and any on an element, but not those behind its hull of competing phases."]}}